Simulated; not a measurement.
{"formula": "C7H5NSSe", "space_group": "P2_1/c", "property": "orbital make-up of the electronic states", "method": {"name": "r²SCAN+rVV10, with Löwdin's projections of the states", "program": "our DFT code", "known_error": "In our tests on 61 crystals, our DFT code and VASP agreed within 0.05 eV on a centre and 1 point on a share nine times in ten, but another choice of orbitals often changes a share by 10 to 60% of itself, and typically moves a centre by 0.1 eV, or by 0.3 for an early metal's d and 0.7 for a metal's p."}, "notes": ["Our DFT code projects the states on free atoms' orbitals, made orthogonal by Löwdin's method, and our own script averages over energy, so counts and shares are approximate.", "A shell's centre is the mean energy of the middle 80% of its filled states, over all its element's atoms, and its marks are the means around their 10% and 90% points. Its count includes its share of the bonds, so a formally empty shell has one too.", "Energies are from the valence-band top, and states are counted down to −12 eV. A shell may have gaps between its marks, so its centre is a mean and needn't be a level. Weight in a distant band can pull a mark far out, and the centre too.", "The shares of the highest filled and the lowest empty state are means over any states that are degenerate with them. Those within 0.3 eV can differ, since a flatter band nearby can outweigh that state.", "The rest of the states lies in shells that aren't named, such as most elements' outer s, or in no orbital, as between the atoms.", "These states are calculated without spin–orbit coupling, which would split Se 4p.", "The remaining notes are on the crystal's structure and ground state.", "In a crystal of molecules, the gap in r²SCAN+rVV10 was typically 35 to 45% narrower than by G₀W₀ in our tests."], "caution": "Some of these results are doubtful; see the notes after them.", "structure": {"cell": {"a": 8.046, "b": 6.012, "c": 15.555, "beta": 108.55}, "sites": [["C", "4e", 0.0042, 0.1464, 0.1248], ["C", "4e", 0.0542, 0.6892, 0.8282], ["C", "4e", 0.0956, 0.0411, 0.9092], ["C", "4e", 0.2148, 0.7098, 0.813], ["C", "4e", 0.2573, 0.0599, 0.8953], ["C", "4e", 0.3155, 0.6032, 0.3469], ["C", "4e", 0.479, 0.7186, 0.6021], ["H", "4e", 0.0264, 0.0438, 0.6968], ["H", "4e", 0.0477, 0.1699, 0.9441], ["H", "4e", 0.1307, 0.1652, 0.1147], ["H", "4e", 0.2597, 0.5846, 0.7755], ["H", "4e", 0.3585, 0.1402, 0.4637], ["N", "4e", 0.376, 0.2324, 0.9228], ["Se", "4e", 0.3012, 0.58, 0.0797], ["S", "4e", 0.4828, 0.0246, 0.1624]], "relaxed_in": "r²SCAN+rVV10", "starting_structure": "a measured one from the Crystallography Open Database"}, "values": {"filled_shells": {"C 2p": {"electrons_per_atom": 2.7, "centre_eV": -5.37, "lower_mark_eV": -10.0, "upper_mark_eV": -1.6}, "H 1s": {"electrons_per_atom": 0.7, "centre_eV": -6.67, "lower_mark_eV": -10.8, "upper_mark_eV": -3.8}, "N 2p": {"electrons_per_atom": 3.6, "centre_eV": -7.32, "lower_mark_eV": -11.2, "upper_mark_eV": -1.9}, "Se 4p": {"electrons_per_atom": 4.3, "centre_eV": -1.29, "lower_mark_eV": -4.9, "upper_mark_eV": -0.1}, "S 3p": {"electrons_per_atom": 3.7, "centre_eV": -4.28, "lower_mark_eV": -8.2, "upper_mark_eV": -1.2}}, "shares_within_0.3_eV_of_the_valence_band_top_percent": {"Se 4p": 63, "C 2p": 19, "S 3p": 10, "N 2p": 6, "the rest": 1}, "shares_within_0.3_eV_of_the_conduction_band_bottom_percent": {"C 2p": 59, "Se 4p": 14, "S 3p": 10, "N 2p": 9, "H 1s": 1, "the rest": 7}, "shares_of_the_highest_filled_state_percent": {"Se 4p": 56, "C 2p": 24, "S 3p": 13, "N 2p": 5, "the rest": 1}, "shares_of_the_lowest_empty_state_percent": {"C 2p": 54, "Se 4p": 14, "N 2p": 12, "S 3p": 10, "H 1s": 1, "the rest": 9}}, "ground_state": {"method": "r²SCAN+rVV10", "program": "our DFT code", "energy_above_hull_meV_per_atom": 203, "magnetic_order": "none"}, "notes_on_the_results": {"notes": ["What a shell has below the lowest energy that is counted, as in the 2s bands of N, O and F, is left out, so its count can be short. That limit may run through a band here, so the marks and centres of C 2p, H 1s and N 2p may depend on it."]}, "run_times": {"this_property": ["Our DFT code, r²SCAN+rVV10 single point with density of states (60 atoms, 48 k-points, 252-point k-mesh for the density of states): 2.8 min on 16 vCPUs (Intel Xeon)."]}}